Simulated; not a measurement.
{"formula": "Sn2P2S6", "space_group": "Pc", "property": "an insulator's gap by GW with its levels iterated, and r²SCAN's screening held", "method": {"name": "evGW₀, starting from the crystal as relaxed in r²SCAN", "program": "VASP 6.6.1; our DFT code", "as_run": ["evGW₀, by VASP on top of our DFT code's G₀W₀, on the structure that r²SCAN relaxed in our DFT code, without spin–orbit coupling or phonons. The levels in G are iterated, while the orbitals and the screening stay r²SCAN's."], "by_quantity": ["band gap, least direct gap: evGW₀"], "in_general": "The quasiparticle levels are put back into the Green's function until they reproduce themselves, while the orbitals and the screening stay r²SCAN's. That suits s and p semiconductors, and fails where r²SCAN's bands are poor. Spin–orbit coupling and phonons are left out. On nine simple solids it missed measured gaps, with phonons' effect removed, by 0.1 eV on average and 0.4 at worst. Our DFT code calculates the first step and VASP the further cycles. Our own scripts extrapolate the first step in plane waves and k-points, add the cycles' change, and interpolate onto denser bands."}, "notes": ["evGW₀, by VASP on top of our DFT code's G₀W₀, on the structure that r²SCAN relaxed in our DFT code, without spin–orbit coupling or phonons. The levels in G are iterated, while the orbitals and the screening stay r²SCAN's."], "structure": {"cell": {"a": 6.601, "b": 7.577, "c": 11.885, "beta": 123.88}, "sites": [["Sn", "2a", 0, 0.1042, 0], ["Sn", "2a", 0.4599, 0.3623, 0.5175], ["P", "2a", 0.08, 0.3628, 0.6414], ["P", "2a", 0.3289, 0.1435, 0.7708], ["S", "2a", 0.101, 0.0527, 0.2494], ["S", "2a", 0.3121, 0.4507, 0.1524], ["S", "2a", 0.4889, 0.0681, 0.6723], ["S", "2a", 0.5569, 0.2309, 0.9612], ["S", "2a", 0.8575, 0.2513, 0.4562], ["S", "2a", 0.905, 0.4525, 0.726]], "relaxed_in": "r²SCAN", "starting_structure": "a measured one from the Crystallography Open Database"}, "values": {"band_gap_by_evGW₀_in_eV": 3.38, "least_direct_gap_by_evGW₀_in_eV": 3.48}, "notes_on_the_results": {"notes": ["Band gap by evGW₀: 3.38 eV, indirect, from a point near k = (0.07, 0.3, −0.07) to a point near k = (0.5, 0.21, −1). The least direct gap is 3.48 eV, at the zone-boundary point k = (0.5, 0, −1). Here k is in the reciprocal axes of the conventional cell.", "Between the two edge states r²SCAN gives a gap of 2.38 eV, one step of GW from it gives 3.26 and evGW₀ gives 3.38.", "One step keeps only the share Z of the correction, 0.77 at the top and 0.79 at the bottom, and iterating the levels restores part of the rest.", "Convergence: the first step is our DFT code's, extrapolated in its k-mesh and basis, with a remainder that is fitted to higher cutoffs in small cells. What the cycles add to it is VASP's, on 4 k-points with the screening cut off at 100 eV. The numerical error is about ±0.09 eV, its largest part from the first step's extrapolations.", "Spin–orbit coupling narrows r²SCAN's gap by 0.04 eV, which isn't included."], "on_the_method": {"caveats": ["The numerical error is about ±0.09 eV, its largest part from the first step's extrapolations."], "uncertainty_of_the_calculation": {"band gap": "0.09 eV"}}}, "run_times": {"this_calculation": ["Our DFT code, G₀W₀@r²SCAN quasiparticle energies with their ground state, 3 runs (20 atoms): from 46 s (2 k-points, 2,465 bands, 165 eV screening cutoff) to 2.9 min (16 k-points, 1,195 bands, 100 eV screening cutoff) on 16 vCPUs, summing to 4.7 min.", "Our DFT code, G₀W₀@r²SCAN quasiparticle energies with their ground state, 2 runs (20 atoms, 2 k-points): 28 s (1,195 bands, 100 eV screening cutoff) and 47 s (1,296 bands, 105 eV screening cutoff) on 4 vCPUs (Intel Xeon).", "Our DFT code, G₀W₀@r²SCAN quasiparticle energies with their ground state (20 atoms, 2 k-points, 4,788 bands, 260 eV screening cutoff): 1.8 min on 60 vCPUs (Intel Xeon).", "Our DFT code, r²SCAN single point with band energies, 2 runs (20 atoms, 24 k-points): 16 s (bands at 4 k-points) and 17 s (bands at 2 k-points) on 4 vCPUs (Intel Xeon).", "Our DFT code, r²SCAN+SOC single point with band energies (20 atoms, 24 k-points, with a search for the band edges over many further k-points): 25 s on 16 vCPUs (AMD EPYC)."]}}